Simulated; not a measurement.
{"formula": "La5SiTe4", "space_group": "I4/m", "property": "relaxed structure and formation energy", "method": {"name": "r²SCAN+rVV10", "program": "dft", "known_error": "On compounds with a large volume per atom in our tests, it missed measured formation enthalpies by 0.06 eV per atom and volumes by 1.7% on average. Its competing phases and elements may have used one too. Put on one zero, their energies agreed within 0.13 meV per atom in nine of ten, but about one magnetic run in fifty ended in another state."}, "notes": ["A learned potential took the relaxation's first steps, and DFT finished it. No distortion of lower symmetry was looked for, except any that an order of spins or orbitals brings, so the crystal may be unstable against one.", "The values with spin–orbit coupling rest on a further run, with no atom moved. All the others leave it out.", "The hull is built from a list of measured and predicted phases of these elements, in the same method. Most of those were relaxed by a learned potential and then loosely by DFT, which in a few left the potential's cell as it was.", "The states at the Fermi level are averaged over about 0.1 eV.", "A label such as La1 counts that element's sites, in the structure's order.", "The formation energy is relative to double hcp La, diamond Si and trigonal Te.", "Our list of phases has no other structure of this formula, so none was compared."], "structure": {"cell": {"a": 10.171, "c": 6.416}, "sites": [["La", "2a", 0, 0, 0], ["La", "8h", 0.2199, 0.4039, 0], ["Si", "2b", 0, 0, 0.5], ["Te", "8h", 0.0937, 0.6961, 0]], "relaxed_in": "r²SCAN+rVV10", "before_relaxation": {"source": "a calculated one from the Alexandria database", "space_group": "I4/m", "cell": {"a": 10.19, "c": 6.429}, "sites": [["La", "2a", 0, 0, 0], ["La", "8h", 0.2197, 0.404, 0], ["Si", "2b", 0, 0, 0.5], ["Te", "8h", 0.0938, 0.6963, 0]]}}, "values": {"formation_energy_eV_per_atom": -1.688, "energy_above_hull_meV_per_atom": 9, "cohesive_energy_eV_per_atom": 5.29, "band_gap_eV": 0.0, "states_at_fermi_level_per_eV_per_atom": 0.54, "unenhanced_sommerfeld_coefficient_mJ_per_K2_per_mol_of_atoms": 1.28, "density_g_per_cm3": 6.17, "volume_Å3_per_atom": 33.18, "magnetic_order": "none", "formation_energy_with_spin_orbit_eV_per_atom": -1.684, "band_gap_with_spin_orbit_eV": 0.0, "states_at_fermi_level_with_spin_orbit_per_eV_per_atom": 0.54, "dimensions_of_bonding": 3, "is_polar": false, "nearest_neighbours_Å": {"La–Si": 3.01, "La–Te": 3.22}, "neighbours": {"La1": "2 Si at 3.21 Å and 4 Te at 3.23 Å", "La2": "1 Si at 3.01 Å and 5 Te at 3.22 to 3.35 Å", "Si": "6 La (4 at 3.01 and 2 at 3.21 Å) [octahedron]", "Te": "6 La at 3.22 to 3.35 Å"}, "lowest_mixture_of_other_formulas": [{"formula": "La6SiTe5", "space_group": "C2/m", "share_of_atoms": 0.8, "formation_energy_eV_per_atom": -1.728, "structure_is_from": "Alexandria"}, {"formula": "La3SiTe2", "space_group": "Fddd", "share_of_atoms": 0.2, "formation_energy_eV_per_atom": -1.576, "structure_is_from": "Alexandria"}], "energy_above_that_mixture_meV_per_atom": 9}, "notes_on_the_results": {"notes": ["Through its 4 Te, La1 shares edges with 4 La, and corners with 12 La (La–Te–La 86 to 174°). Through its 5 Te, La2 shares edges with 8 La, and corners with 9 La (La–Te–La 82 to 177°). That count leaves out Si.", "The relaxed crystal is itself among the listed phases, one from Alexandria.", "No lower state came from starting with parallel or opposed spins."]}, "run_times": {"relaxation_and_ground_state": ["The learned potential PET-MAD, first guess at the structure, which DFT may not use (10 atoms): 12 s on 4 vCPUs (Intel Xeon).", "r²SCAN+rVV10 single point, 2 runs (10 atoms): 13 s (96 k-points, light settings) and 17 s (32 k-points, spin-polarised) on 4 vCPUs (AMD EPYC).", "r²SCAN+rVV10 single point, 10 runs: from 7 s to 18 s (both of those: 10 atoms, 96 k-points, spin-polarised, light settings) on 16 vCPUs (AMD EPYC), summing to 2.0 min.", "r²SCAN+rVV10 relaxation (10 atoms, 108 k-points, 4 steps): 10 s on 16 vCPUs (AMD EPYC).", "r²SCAN+rVV10 single point with band energies (10 atoms, 160 k-points, bands at 107 k-points): 19 s on 16 vCPUs (AMD EPYC).", "r²SCAN+rVV10 single point with density of states (10 atoms, 81 k-points, 648-point k-mesh for the density of states): 10 s on 16 vCPUs (AMD EPYC).", "r²SCAN+rVV10+SOC single point with density of states (10 atoms, 81 k-points, 648-point k-mesh for the density of states): 50 s on 16 vCPUs (AMD EPYC).", "Together these used 58 vCPU-minutes."]}}